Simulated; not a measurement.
{"formula": "Mg2ZrCo9", "space_group": "R-3m", "property": "electric field gradients and quadrupole couplings", "method": {"name": "r²SCAN", "program": "dft", "known_error": "In our tests on 74 crystals, none a known magnet or with a U, 83 quadrupole couplings lay typically 10% from the measured ones, but small ones can be far off, and in four salts with nearly degenerate d orbitals Fe's Mössbauer splittings were mostly 1.6 to 3 times too large."}, "notes": ["The gradients are for atoms at rest. Vzz is the tensor's principal value of largest size. A coupling is the size of eQVzz/h, for the isotope's tabulated quadrupole moment Q (Stone, IAEA, INDC(NDS)-0833, 2021). A site's number counts its element's sites in the structure's order.", "The gradients are those of the magnetic state, whose order, uneven filling of the orbitals or slight distortion can give a site a gradient or an asymmetry that the structure's symmetry forbids. Where it makes a site's atoms differ, the largest is given. An NQR line leaves out the hyperfine field of that order, which would split it.", "The remaining notes are on the crystal's structure and ground state.", "r²SCAN puts the magnetic metals Cr, Fe and Co too low in energy beside many of their compounds, so one that has been made can seem unstable, most of all where that element is among its competing phases.", "r²SCAN can give a metal moments that are too large, or that the real one lacks, and can choose the wrong order."], "caution": "Some of these results are doubtful; see the notes after them.", "structure": {"cell": {"a": 4.807, "c": 23.432}, "sites": [["Mg", "6c", 0, 0, 0.1443], ["Zr", "3a", 0, 0, 0], ["Co", "3b", 0, 0, 0.5], ["Co", "6c", 0, 0, 0.3339], ["Co", "18h", 0.1651, 0.8349, 0.2497]], "relaxed_in": "r²SCAN", "starting_structure": "a calculated one from the Alexandria database"}, "values": {"sites": {"Mg": {"Vzz_1e21_V_per_m2": 0.05, "asymmetry": 0.0, "isotope": "25Mg", "quadrupole_coupling_size_MHz": 0.26, "highest_NQR_line_MHz": 0.078}, "Zr": {"Vzz_1e21_V_per_m2": 9.27, "asymmetry": 0.0, "isotope": "91Zr", "quadrupole_coupling_size_MHz": 39.4, "highest_NQR_line_MHz": 11.8}, "Co1": {"Vzz_1e21_V_per_m2": 0.41, "asymmetry": 0.0, "Vzz_axis": "along c", "isotope": "59Co", "quadrupole_coupling_size_MHz": 4.14, "highest_NQR_line_MHz": 0.886}, "Co2": {"Vzz_1e21_V_per_m2": -2.35, "asymmetry": 0.0, "Vzz_axis": "along c", "isotope": "59Co", "quadrupole_coupling_size_MHz": 23.9, "highest_NQR_line_MHz": 5.12}, "Co3": {"Vzz_1e21_V_per_m2": 4.98, "asymmetry": 0.99, "isotope": "59Co", "quadrupole_coupling_size_MHz": 50.6, "highest_NQR_line_MHz": 9.71}}}, "ground_state": {"method": "r²SCAN", "program": "dft", "energy_above_hull_meV_per_atom": 40, "magnetic_order": "ferromagnetic"}, "notes_on_the_results": {"notes": ["At Co1, a coarser mesh of k-points changes the gradient by 6%.", "By Löwdin's projections, Co1's d orbitals hold 7.86 electrons, and dxy + dx²−y² − (dxz + dyz)/2 − dz² is +0.27, with z along the axis of Vzz; Co2's d orbitals hold 7.79 electrons, and dxy + dx²−y² − (dxz + dyz)/2 − dz² is +0.09, with z along the axis of Vzz; Co3's d orbitals hold 7.81 electrons, and dxy + dx²−y² − (dxz + dyz)/2 − dz² is +0.01, with z along the axis of Vzz. These counts move charge from anions to cations, so they compare only between sites with like neighbours, and to about 0.03 electron. A positive imbalance makes Vzz more positive, but uneven p orbitals, which aren't counted, often outweigh it.", "At Mg and Zr, a coarser mesh of k-points may change the gradient by up to a quarter, or by 0.04 × 10²¹ V/m² where it is small.", "Where the asymmetry is near 1, Vzz's sign and axis say little."]}, "run_times": {"this_property": ["r²SCAN single point with electric field gradients, 2 runs (12 atoms, spin-polarised): 36 s (700 k-points) and 52 s (1,323 k-points) on 16 vCPUs (AMD EPYC).", "r²SCAN single point (12 atoms, 700 k-points, spin-polarised): 82 s on 16 vCPUs (Intel Xeon).", "Together these used 45 vCPU-minutes."]}}